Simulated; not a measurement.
{"subject": "Diffusion of one Cu adatom on W(110) under 1.5% of biaxial tension", "series": ["Adatoms on W(110) under 1.5% of biaxial tension, in which the adatom changes", "Cu adatoms on W(110), under strain, in which the biaxial strain changes"], "substrate": "The cell has W₆₄ and one adatom, in 11.12 × 11.12 Å at 109°, and is 22.2 Å high. It was cut from the bcc crystal (a = 3.162 Å in r²SCAN+rVV10), with close-packed rows along x, and its lowest 32 atoms are held. The clean slab was relaxed in each semilocal method, also from one random shake, which found nothing lower by over 0.02 eV. No other reconstruction was tried, whatever the real face does.", "method": {"r²SCAN+rVV10": "Plane-wave PAW in the DFT code, with a cutoff of 450 eV (the middle of a smooth one), 3 × 3 k-points centred on Γ, Gaussian smearing of 0.15 eV extrapolated to zero, and a dipole correction. Sites and saddles were run without spin, unless a test of each found a lower magnetic state. Each site and saddle is converged to 0.03 eV/Å on DFT's own forces, and each saddle's DFT curvature along its path is negative or nearly zero, unless a doubt says otherwise. Forces had an SCF tolerance of 1e-6 eV an atom, which is looser than the default. Each energy had the default, and the program's search for lower electronic states.", "PBEsol": "Converged in the same way at its own lattice constant (-0.2%), with a cutoff of 420 eV. Its points began at r²SCAN+rVV10's, and it had no search of its own for other sites or paths.", "RPBE": "Converged in the same way at its own lattice constant (+1.1%), with a cutoff of 420 eV. Its points began at r²SCAN+rVV10's, and it had no search of its own for other sites or paths.", "search": "The learned potential PET-MAD-S v1.6.0 and then PET-OMat-S v1.0.0, corrected to this case's 9 r²SCAN+rVV10 points, proposed the structures. From 6 unlike places it found 1 site and traced 2 paths between sites, and 6 exchanges with one surface atom, of which DFT followed the lowest if it came within about 0.6 eV of the hops. Every energy here is DFT's, but which sites a saddle joins, and the stability of each point in other directions, rest on that corrected potential. An exchange that DFT didn't follow can still end far below the adatom's lowest site.", "left_out": "The energies have no zero-point or thermal part, and no spin–orbit coupling. The cell is neutral, and the surface has no defects but those named."}, "known_errors": ["No measurement on a strained, capped, alloyed or partly covered metal was compared. Against 87 measured barriers on flat faces, mostly of metals, r²SCAN+rVV10's median error is 26% (0.08 eV), more often too high than too low, which misses our mark of 20%. Between cases that share an adatom or a substrate and differ by over 0.1 eV, it has the right order in 169 of 186 pairs, with a mean error of 47% of the mean difference. The measurements have errors too, and those of different laboratories sometimes differ severalfold. On the 67 that all three have, the median errors are 25% in r²SCAN+rVV10, 26% in PBEsol and 19% in RPBE.", "Against 26 measured adsorption energies of metal atoms, nearly all on metals, r²SCAN+rVV10's median error is 26% (0.53 eV; always guessing the measured median gives 15%), and it binds too strongly in 21. That misses our mark of 10%.", "A harder search from other starts, begun on another potential, was made for 24 random cases of this sort. It changed none of 31 barriers by over 0.03 eV, and 2 more had a value in only one of the searches. Rearranged structures are only met by chance, and it met one over 0.1 eV below the usual search's lowest in 1 of those cases. In one its lowest site was 1.6 eV (20%) higher.", "In 15 random cases on flat metals, two more layers with a finer k-mesh and more vacuum changed barriers by a mean of 0.01 eV (2% of their mean size) and at most 0.03 eV, and adsorption energies by a mean of 0.04 eV (1% or less of their mean size) and at most 0.14 eV. In 1 case the larger cell gave no barrier. In one more the two cells' lowest sites were unlike structures, 2.8 eV apart.", "In 11 random cases on flat metals, a wider cell changed barriers by a mean of 0.01 eV (3% of their mean size) and at most 0.07 eV, and adsorption energies by a mean of 0.04 eV (1% of their mean size) and at most 0.11 eV. In one more the two cells' lowest sites were unlike structures, 1.1 eV apart."], "meanings": "An adsorption energy is from the clean slab and the free atom, and is negative where the atom binds. A barrier for hopping is the highest saddle on the lowest route that was found from the adatom's lowest site to a copy of it, less that site's energy. A structure counts as rearranged, and not as a site, if an atom of the slab has left its place, or if the adatom lies over 2 Å below where it would touch the slab from above (by covalent radii).", "energies_eV": {"barrier for hopping, in the easiest direction": {"r²SCAN+rVV10": 0.338, "PBEsol": 0.341, "RPBE": 0.267}, "adsorption energy": {"r²SCAN+rVV10": -3.974, "PBEsol": -3.932, "RPBE": -3.122}}, "agreement_between_methods": ["The barrier for hopping spans 0.074 eV among these 3 methods, or 23% of their mean size.", "The adsorption energy spans 0.852 eV among these 3 methods, or 23% of their mean size.", "They agree on the sign of each energy that more than one of them gives."], "rates_per_second": {"about": "At 25, 100, 250 and 400 °C, for crossing one copy of that saddle from the site that its barrier counts from, by transition-state theory with no tunnelling or recrossing. Every method takes r²SCAN+rVV10's prefactors, which treat the adatom alone, on a held slab, as a quantum harmonic oscillator. The prefactors haven't been checked against measurements, and an error of 0.1 eV in a barrier changes a rate 49-fold at 25 °C and 5.6-fold at 400 °C.", "hopping, in the easiest direction": {"prefactor": "8.3e11, 8.3e11, 8.3e11, 8.3e11 (from vibrations of 0.8, 3.9 and 5.5 THz at the site, and 3.4 and 5.8 THz across the saddle)", "r²SCAN+rVV10": "1.6e6, 2.3e7, 4.6e8, 2.4e9", "PBEsol": "1.4e6, 2.1e7, 4.3e8, 2.3e9", "RPBE": "2.5e7, 2.1e8, 2.2e9, 8.3e9", "fastest_over_slowest": "18, 10, 5.2, 3.6"}}, "routes_in_r²SCAN+rVV10": {"barrier for hopping, in the easiest direction": "Routes of this height span the whole plane. On the corrected potential one of them has 1 move, of 2.8 Å, and advances by (-0.9, 2.6) Å."}, "sites_and_saddles_in_r²SCAN+rVV10": {"lowest site": {"place": "a long bridge (the lattice's own site)", "nearest_neighbours_A": "2 W at 2.49, 1 W at 2.82, 1 W at 2.97", "height_over_the_clean_slab's_outermost_atom_A": 1.84, "most_displaced_atom_of_the_slab": "W, by 0.06 Å", "adatom's_Bader_charge_e": -0.25, "adatom's_Hirshfeld_moment_muB": 0.0, "change_in_the_work_function_eV": -0.18, "atoms_around_the_adatom_A": "Cu 0.00 0.00 0.00; W -0.88 -1.42 -1.85; W 1.04 1.31 -1.85; W -1.77 1.25 -1.80; W 1.92 -1.36 -1.81; W 0.08 -0.05 -3.97"}, "saddle of the hop": {"energy_over_the_lowest_site_eV": 0.338, "place": "a short bridge", "nearest_neighbours_A": "2 W at 2.48", "height_over_the_clean_slab's_outermost_atom_A": 2.01, "most_displaced_atom_of_the_slab": "W, by 0.06 Å", "adatom's_Bader_charge_e": -0.2, "adatom's_Hirshfeld_moment_muB": 0.0, "change_in_the_work_function_eV": -0.27, "adatom's_rough_share_of_the_motion_along_the_path": 0.98, "atoms_around_the_adatom_A": "Cu 0.00 0.00 0.00; W -0.49 1.36 -2.01; W 0.49 -1.36 -2.01; W -2.31 -1.30 -1.99; W 2.31 1.30 -1.99; W -3.25 1.32 -2.00; W 3.25 -1.32 -2.00"}}, "clean_surface": {"work_function_eV": {"r²SCAN+rVV10": 4.92, "PBEsol": 4.86, "RPBE": 4.61}, "top_layer's_d_band_centre_from_the_Fermi_level_eV": {"r²SCAN+rVV10": {"W": 0.03}}}, "free_atom": {"moment_muB": {"r²SCAN+rVV10": 1.0, "PBEsol": 1.0, "RPBE": 1.0}}, "run_times": ["r²SCAN+rVV10 relaxation of a bulk metal in the DFT code (1 atoms): 9 s on 8 vCPUs (AMD EPYC).", "r²SCAN+rVV10 relaxation of a clean slab (64 atoms): 472 s on 16 vCPUs (AMD EPYC).", "search for sites and paths on the learned potential PET-MAD-S v1.6.0 (65 atoms): 129 s on 8 vCPUs (AMD EPYC).", "r²SCAN+rVV10 single points that steer the search in the DFT code (65 atoms): 151 s on 16 vCPUs (AMD EPYC).", "search for sites and paths on the learned potential PET-OMat-S v1.0.0, corrected to the DFT points so far, 2 runs (65 atoms): 141 to 304 s each on 8 vCPUs (AMD EPYC).", "r²SCAN+rVV10 points that settle a minimum, and its search for lower states, in the DFT code (65 atoms): 986 s on 16 vCPUs (AMD EPYC 9755).", "r²SCAN+rVV10 points that settle a saddle, and its search for lower states, in the DFT code (65 atoms): 1,060 s on 16 vCPUs (Intel Xeon).", "r²SCAN+rVV10 single point of a clean slab, with the search for lower states, in the DFT code (64 atoms): 1,197 s on 16 vCPUs (AMD EPYC).", "r²SCAN+rVV10 states of a free atom in the DFT code (1 atoms): 31 s on 8 vCPUs (AMD EPYC).", "r²SCAN+rVV10 single points for the adatom's vibrations in the DFT code, 2 runs (65 atoms): 237 to 947 s each on 16 vCPUs (AMD EPYC, Intel Xeon).", "PBEsol relaxation of a bulk metal in the DFT code (1 atoms): 8 s on 8 vCPUs (AMD EPYC).", "PBEsol relaxation of a clean slab, 2 runs (64 atoms): 21 to 381 s each on 16 vCPUs (AMD EPYC, Intel Xeon).", "PBEsol single point of a clean slab, with the search for lower states, in the DFT code (64 atoms): 325 s on 16 vCPUs (AMD EPYC).", "PBEsol states of a free atom in the DFT code (1 atoms): 11 s on 8 vCPUs (AMD EPYC).", "PBEsol points that settle a minimum, and its search for lower states, in the DFT code (65 atoms): 244 s on 16 vCPUs (AMD EPYC).", "PBEsol points that settle a saddle, and its search for lower states, in the DFT code (65 atoms): 406 s on 16 vCPUs (AMD EPYC).", "RPBE relaxation of a bulk metal in the DFT code (1 atoms): 7 s on 8 vCPUs (AMD EPYC).", "RPBE relaxation of a clean slab, 2 runs (64 atoms): 24 to 1,897 s each on 16 vCPUs (AMD EPYC, Intel Xeon).", "RPBE single point of a clean slab, with the search for lower states, in the DFT code (64 atoms): 338 s on 16 vCPUs (Intel Xeon 6975P-C).", "RPBE states of a free atom in the DFT code (1 atoms): 11 s on 8 vCPUs (AMD EPYC).", "RPBE points that settle a minimum, and its search for lower states, in the DFT code (65 atoms): 549 s on 16 vCPUs (Intel Xeon).", "RPBE points that settle a saddle, and its search for lower states, in the DFT code (65 atoms): 369 s on 16 vCPUs (AMD EPYC)."]}